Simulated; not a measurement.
{"material": "amorphous Ti₀.₉Al₀.₁O₁.₉₅ on 4H-SiC", "family": "amorphous insulators on GaN and silicon carbide", "design": {"channel": "4H-SiC", "host": "Ti", "guest": "Al", "share": 0.1, "nitrogen": 0}, "what": "one cell of amorphous Ti₀.₉Al₀.₁O₁.₉₅", "formula": "Al4Ti32O70", "method": "Quenched from the melt with the learned potential PET-MAD, which also gave the vibrations, and relaxed with its cell in r²SCAN (our DFT code). The gap with vibrations is from one snapshot, so its difference from the gap at rest is noisy. A gap is at Γ. It passes over one filled level for every 20 anions, and up to as many empty ones that are spread over fewer than ten atoms. The number of empty levels that are passed over is 0 in r²SCAN, 0 in HSE06, and in dielectric-dependent PBE0 0 at rest and 4 in the snapshot. So those four gaps may not all end on the same level. With no empty level passed over in each, and the same filled ones, the gaps would be 3.37, 4.55, 5.06 and 4.52 eV. Our DFT code is version 0.2.0, and VASP is version 6.6.1, in our patched build r10. PET-MAD gives forces in two ways, as the gradient of its energy and by a quicker direct prediction, which needn't agree with it. This cell was quenched with the gradient, and the glasses in the method's own check against measurements with the direct forces. The optical permittivity is from r²SCAN in VASP.", "check_against_measurements": {"summary": "Barriers for holes were compared with 18 photoemission values from three groups, mostly of simple oxides on GaN. A change of insulator within one group's values was 0.63 eV off, against 1.03 eV for predicting no change, but among the metal oxides alone it was hardly better than predicting no change. Barriers for electrons failed the same check (1.6 eV off, no better than no change), and oxynitrides, the interface's own dipole and the other properties are unchecked.", "properties": {"barrier for holes": {"bar": "missed, with an error in a change of 0.63 eV, where 0.5 was allowed and predicting no change gives 1.03", "least_change_taken_as_resolved": "0.65 eV"}}, "failed": {"barrier for electrons": "an error in a change of 1.63 eV, against a bar of 0.50 and 1.60 for predicting no change"}}, "known_limit": "Against 12 measured cases on GaN and SiC, ten of this method's conduction edges were within about 0.8 eV, as often high as low. MgO's was about 3 eV too low, and that of an oxide of Al and Ti 1.5 eV too high. So a change in the barrier for electrons between insulators was no better than predicting none.", "caveats": ["By our own rule, a cell is partly crystallised if its cations' strongest Bragg peak is over half a perfect crystal's. Glassy ones have 0.15 to 0.4 of it, and some lie between.", "The hybrid's gaps of these glasses can miss those of real films by about 2 eV either way. Silica's is 9.9 eV against a measured 8.9 (Afanas'ev and Stesmans, 2000), and MgO's barriers on GaN are 2.3 eV for holes and 0.1 for electrons, against a measured 1.2 and 2.8 (Supardan and colleagues, 2019)."], "quench_ps": 14.4, "partly_crystallised": false, "density_g_cm3": 3.387, "optical_permittivity_zz": 4.472, "gap_ev": {"r2scan": 3.368, "hse06": 4.549, "dielectric_dependent_pbe0": 5.063, "dielectric_dependent_pbe0_with_vibrations": 4.766}, "cations": {"Al": {"anions_around": 4.25, "median_bond_angstrom": 1.775}, "Ti": {"anions_around": 5.375, "median_bond_angstrom": 1.922}}, "largest_force_left_ev_angstrom": 0.028, "structure_from_learned_potential": {"lattice_angstrom": [[11.059, 0.0, 0.0], [0.0, 11.059, 0.0], [0.0, 0.0, 11.059]], "sites_fractional": [["Ti", 0.5039, 0.9416, 0.8829], ["Ti", 0.1317, 0.1721, 0.5762], ["Al", 0.7326, 0.0081, 0.0476], ["O", 0.514, 0.2938, 0.699], ["O", 0.5657, 0.5979, 0.3938], ["Ti", 0.4971, 0.6403, 0.7645], ["O", 0.305, 0.7527, 0.4915], ["Ti", 0.0515, 0.4855, 0.0425], ["O", 0.165, 0.0996, 0.9708], ["O", 0.875, 0.9911, 0.7562], ["O", 0.0635, 0.578, 0.8703], ["O", 0.8536, 0.4001, 0.8362], ["O", 0.5957, 0.7554, 0.587], ["Ti", 0.4302, 0.1254, 0.6271], ["O", 0.5232, 0.0422, 0.7465], ["O", 0.5594, 0.3545, 0.9621], ["O", 0.1396, 0.3433, 0.1232], ["O", 0.0501, 0.8415, 0.8575], ["O", 0.9475, 0.1533, 0.9664], ["Ti", 0.0207, 0.0237, 0.0416], ["O", 0.0918, 0.3652, 0.9065], ["Ti", 0.8259, 0.2623, 0.9477], ["O", 0.7296, 0.1923, 0.836], ["O", 0.3582, 0.9963, 0.5458], ["O", 0.4172, 0.6081, 0.6147], ["Ti", 0.7774, 0.2757, 0.2142], ["Ti", 0.7785, 0.0796, 0.4737], ["Ti", 0.2426, 0.6672, 0.6315], ["O", 0.7945, 0.6427, 0.4989], ["Al", 0.5444, 0.4268, 0.103], ["Ti", 0.8254, 0.8402, 0.2283], ["O", 0.1574, 0.9002, 0.0607], ["O", 0.4107, 0.529, 0.8431], ["O", 0.7188, 0.1696, 0.3496], ["O", 0.509, 0.0677, 0.2837], ["O", 0.3794, 0.2848, 0.3346], ["Ti", 0.3041, 0.0286, 0.0751], ["O", 0.3167, 0.9479, 0.2261], ["O", 0.8473, 0.6724, 0.7764], ["Ti", 0.7431, 0.8145, 0.5206], ["Ti", 0.9586, 0.6571, 0.556], ["O", 0.8333, 0.3767, 0.0773], ["O", 0.9515, 0.5144, 0.6476], ["O", 0.4726, 0.9922, 0.053], ["Ti", 0.482, 0.7031, 0.4838], ["Ti", 0.9548, 0.6932, 0.8917], ["O", 0.991, 0.8028, 0.2428], ["Ti", 0.4602, 0.3694, 0.8402], ["O", 0.8765, 0.9313, 0.0674], ["O", 0.9249, 0.2423, 0.2585], ["Ti", 0.321, 0.906, 0.4207], ["O", 0.7443, 0.179, 0.6064], ["O", 0.6721, 0.9149, 0.1633], ["O", 0.3292, 0.2836, 0.89], ["O", 0.1672, 0.5749, 0.0979], ["Ti", 0.2347, 0.3032, 0.2743], ["Ti", 0.6909, 0.4972, 0.4345], ["O", 0.2065, 0.4588, 0.3234], ["O", 0.9047, 0.6171, 0.029], ["O", 0.655, 0.5406, 0.0976], ["O", 0.4639, 0.7557, 0.1601], ["O", 0.8993, 0.8268, 0.5799], ["O", 0.7278, 0.4287, 0.5992], ["Ti", 0.1102, 0.5817, 0.2795], ["O", 0.5315, 0.1633, 0.5104], ["Ti", 0.7892, 0.5079, 0.7354], ["Ti", 0.3437, 0.6501, 0.1303], ["O", 0.0867, 0.7407, 0.6403], ["O", 0.053, 0.0442, 0.2028], ["O", 0.2989, 0.1855, 0.1283], ["O", 0.5175, 0.7885, 0.8451], ["O", 0.0483, 0.6244, 0.429], ["Ti", 0.0034, 0.904, 0.6964], ["O", 0.3028, 0.718, 0.9846], ["Ti", 0.5333, 0.2192, 0.3342], ["Al", 0.016, 0.1372, 0.3284], ["O", 0.3262, 0.9574, 0.8966], ["Ti", 0.7229, 0.0551, 0.7479], ["O", 0.5923, 0.312, 0.2049], ["Ti", 0.14, 0.8675, 0.2383], ["O", 0.1931, 0.5092, 0.6721], ["O", 0.941, 0.0912, 0.4607], ["O", 0.2272, 0.7191, 0.2532], ["Ti", 0.0699, 0.4344, 0.7432], ["O", 0.7464, 0.163, 0.0823], ["O", 0.1451, 0.2082, 0.3919], ["Ti", 0.5076, 0.9111, 0.2132], ["O", 0.9829, 0.5096, 0.2068], ["O", 0.2867, 0.7555, 0.7561], ["O", 0.101, 0.0205, 0.6485], ["O", 0.5957, 0.3617, 0.4427], ["O", 0.0572, 0.2867, 0.66], ["O", 0.4811, 0.8451, 0.3773], ["O", 0.7771, 0.6933, 0.2369], ["Al", 0.6294, 0.2943, 0.5861], ["O", 0.7719, 0.445, 0.3001], ["O", 0.1581, 0.9295, 0.3903], ["Ti", 0.2278, 0.8257, 0.8989], ["O", 0.674, 0.9735, 0.9046], ["O", 0.7083, 0.9631, 0.5912], ["O", 0.2802, 0.2027, 0.6255], ["Ti", 0.2017, 0.2597, 0.9877], ["O", 0.7766, 0.9041, 0.3801], ["O", 0.6344, 0.5557, 0.7771], ["Ti", 0.8005, 0.5449, 0.1533], ["O", 0.4071, 0.5016, 0.13]]}, "structure_after_r2scan": {"lattice_angstrom": [[11.274, 0.128, 0.186], [0.128, 10.961, 0.099], [0.186, 0.099, 10.956]], "sites_fractional": [["Ti", 0.5004, 0.9404, 0.8847], ["Ti", 0.1603, 0.1685, 0.5807], ["Al", 0.732, 0.0104, 0.0466], ["O", 0.518, 0.2908, 0.701], ["O", 0.5765, 0.6104, 0.395], ["Ti", 0.5074, 0.6452, 0.7541], ["O", 0.3057, 0.7611, 0.4928], ["Ti", 0.0545, 0.486, 0.0382], ["O", 0.1657, 0.1008, 0.9734], ["O", 0.8787, 0.9867, 0.7568], ["O", 0.0646, 0.5734, 0.8645], ["O", 0.8524, 0.4028, 0.8338], ["O", 0.5869, 0.7563, 0.5941], ["Ti", 0.4303, 0.1322, 0.6309], ["O", 0.5126, 0.0395, 0.746], ["O", 0.5702, 0.3612, 0.9606], ["O", 0.1406, 0.3416, 0.1239], ["O", 0.0521, 0.8404, 0.8533], ["O", 0.9496, 0.1556, 0.9646], ["Ti", 0.0208, 0.0259, 0.0426], ["O", 0.097, 0.3603, 0.9019], ["Ti", 0.8252, 0.2633, 0.9461], ["O", 0.7371, 0.1915, 0.8361], ["O", 0.332, 0.0298, 0.5333], ["O", 0.418, 0.609, 0.6103], ["Ti", 0.778, 0.2757, 0.2168], ["Ti", 0.7674, 0.0683, 0.4706], ["Ti", 0.2481, 0.6671, 0.6315], ["O", 0.7935, 0.6363, 0.519], ["Al", 0.5505, 0.4348, 0.1015], ["Ti", 0.8201, 0.8413, 0.2302], ["O", 0.1555, 0.8967, 0.0625], ["O", 0.4222, 0.5321, 0.8378], ["O", 0.7121, 0.1663, 0.3471], ["O", 0.5051, 0.0742, 0.2753], ["O", 0.3744, 0.2821, 0.3382], ["Ti", 0.2984, 0.0238, 0.0776], ["O", 0.3085, 0.9469, 0.2334], ["O", 0.8574, 0.6736, 0.765], ["Ti", 0.7414, 0.8065, 0.5311], ["Ti", 0.9623, 0.6587, 0.5575], ["O", 0.8324, 0.3779, 0.0769], ["O", 0.9608, 0.5071, 0.6423], ["O", 0.4646, 0.9888, 0.0542], ["Ti", 0.482, 0.7114, 0.4828], ["Ti", 0.9577, 0.6926, 0.8827], ["O", 0.9827, 0.8129, 0.2476], ["Ti", 0.4673, 0.3708, 0.8439], ["O", 0.8748, 0.938, 0.0706], ["O", 0.922, 0.2416, 0.2636], ["Ti", 0.3108, 0.9182, 0.42], ["O", 0.7404, 0.1702, 0.6054], ["O", 0.6683, 0.9153, 0.163], ["O", 0.3412, 0.2868, 0.9045], ["O", 0.1669, 0.5719, 0.0923], ["Ti", 0.2335, 0.2928, 0.2749], ["Ti", 0.6922, 0.497, 0.4368], ["O", 0.198, 0.4484, 0.326], ["O", 0.9055, 0.6218, 0.025], ["O", 0.6581, 0.5485, 0.0951], ["O", 0.4575, 0.7574, 0.1695], ["O", 0.902, 0.828, 0.5722], ["O", 0.734, 0.4174, 0.5954], ["Ti", 0.1071, 0.5726, 0.2746], ["O", 0.5342, 0.1619, 0.5091], ["Ti", 0.7967, 0.5067, 0.7228], ["Ti", 0.344, 0.6534, 0.1336], ["O", 0.0885, 0.7379, 0.6359], ["O", 0.0548, 0.0466, 0.2036], ["O", 0.2938, 0.1788, 0.1345], ["O", 0.5168, 0.7866, 0.8461], ["O", 0.0387, 0.6267, 0.4198], ["Ti", 0.0068, 0.9013, 0.6879], ["O", 0.3071, 0.7188, 0.9851], ["Ti", 0.5303, 0.2226, 0.3338], ["Al", 0.0124, 0.134, 0.334], ["O", 0.3251, 0.956, 0.8972], ["Ti", 0.7305, 0.0514, 0.7506], ["O", 0.5937, 0.3189, 0.2071], ["Ti", 0.132, 0.8648, 0.2444], ["O", 0.2, 0.5055, 0.666], ["O", 0.923, 0.0702, 0.4499], ["O", 0.2173, 0.7132, 0.2522], ["Ti", 0.0786, 0.4286, 0.7359], ["O", 0.7466, 0.1649, 0.0833], ["O", 0.1427, 0.1971, 0.3963], ["Ti", 0.5063, 0.9145, 0.2153], ["O", 0.9821, 0.5069, 0.2011], ["O", 0.2833, 0.7585, 0.7541], ["O", 0.1042, 0.0208, 0.6468], ["O", 0.5923, 0.3679, 0.4456], ["O", 0.0672, 0.2811, 0.6509], ["O", 0.4761, 0.86, 0.3836], ["O", 0.7819, 0.6917, 0.2389], ["Al", 0.6315, 0.2905, 0.5848], ["O", 0.7721, 0.4447, 0.2996], ["O", 0.1488, 0.9232, 0.3974], ["Ti", 0.2272, 0.8266, 0.9006], ["O", 0.6686, 0.9752, 0.9066], ["O", 0.7075, 0.9533, 0.6049], ["O", 0.2902, 0.2209, 0.6512], ["Ti", 0.2046, 0.2606, 0.9885], ["O", 0.7586, 0.8951, 0.3859], ["O", 0.645, 0.5642, 0.7653], ["Ti", 0.8012, 0.5453, 0.1478], ["O", 0.4112, 0.5041, 0.1322]]}, "run_times": ["r²SCAN and HSE06 on the channel's crystal in our DFT code (8 atoms): 8 s on 16 vCPUs (Intel Xeon).", "melt and quench of the insulator on the channel with PET-MAD, 10 runs (283 atoms): 729 to 1,799 s each on 16 vCPUs (AMD EPYC, Intel Xeon).", "r²SCAN relaxation of the stack in our DFT code, 10 runs (379 atoms): 219 to 431 s each on 16 vCPUs (AMD EPYC, Intel Xeon).", "melt, quench and vibrations of the glass with PET-MAD, on its energy's gradient, 6 runs (106 atoms): 1,972 to 2,192 s each on 4 vCPUs (Intel Xeon).", "r²SCAN relaxation of the glass in our DFT code, 6 runs (106 atoms): 150 to 600 s each on 16 vCPUs (AMD EPYC).", "levels of the glass in our DFT code, once with HSE06 and twice with dielectric-dependent PBE0, 6 runs (106 atoms): 259 to 404 s each on 16 vCPUs (AMD EPYC)."]}